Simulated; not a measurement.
{"formula": "La2Zr2O7", "space_group": "C2/m", "property": "Seebeck coefficient against doping and temperature", "of": {"carriers": "holes"}, "method": {"name": "Boltzmann equation at a constant relaxation time, on HSE06's bands with spin–orbit coupling, as our own script fitted them to its levels and r²SCAN's", "program": "The DFT code and BoltzTraP2 26.3.1", "known_error": "In our only tests with gaps over 1 eV in r²SCAN, on three oxides and TiCoSb, whose gaps reach 2.2 eV, it fell short of all 14 measured coefficients, typically by a third."}, "notes": ["BoltzTraP2 interpolated the bands from 292 k-points that symmetry leaves distinct, and misses further points near the edges by about 1 meV.", "Each mass is that of one parabolic band with as many holes and the same conductivity or Seebeck coefficient.", "The values without an axis are for grains of all orientations side by side. In so low a symmetry the axes are the conductivity's principal ones, which are found anew at each doping and temperature.", "While one sign of carrier conducts, the coefficient depends on how the relaxation time changes with energy, and not on its length. The second set of values has scattering in proportion to the density of states, which in doped crystals missed measurements by more, nearly always falling short, and sometimes had the wrong sign.", "Doping only moves the Fermi level in the static crystal's bands, which is crude at 10²¹ per cm³. Phonon drag and polarons are left out, and whether the crystal can be so doped or so heated isn't calculated.", "The remaining notes are on the crystal's structure and ground state.", "The gap in r²SCAN is typically 20 to 30% too narrow, by our tests."], "caution": "Some of these results are doubtful; see the notes after them.", "structure": {"cell": {"a": 7.189, "b": 10.04, "c": 5.651, "beta": 100.51}, "sites": [["La", "4g", 0, 0.3072, 0], ["Zr", "4i", 0.2531, 0, 0.4023], ["O", "2c", 0, 0, 0.5], ["O", "4i", 0.4412, 0, 0.7195], ["O", "8j", 0.2327, 0.1642, 0.2057]], "relaxed_in": "r²SCAN", "starting_structure": "a calculated one from the Alexandria database"}, "values": {"net_doping_per_cm3": [1e+18, 1e+19, 1e+20, 1e+21], "seebeck_coefficient_microvolt_per_K": {"300 K": [689, 491, 299, 131], "600 K": [779, 581, 383, 190], "900 K": [821, 623, 425, 228]}, "seebeck_coefficient_with_scattering_by_density_of_states_microvolt_per_K": {"300 K": [590, 393, 202, 54], "600 K": [707, 509, 312, 131], "900 K": [768, 570, 372, 182]}, "seebeck_coefficient_by_axis_microvolt_per_K": {"best conducting": {"300 K": [697, 499, 306, 133], "600 K": [776, 578, 380, 184], "900 K": [810, 612, 414, 216]}, "second": {"300 K": [669, 471, 278, 108], "600 K": [763, 565, 368, 178], "900 K": [820, 622, 424, 232]}, "third": {"300 K": [686, 490, 303, 174], "600 K": [827, 629, 432, 244], "900 K": [872, 674, 476, 280]}}, "conductivity_over_relaxation_time_1e18_per_ohm_m_s": {"300 K": [0.012, 0.12, 1.2, 9.8], "600 K": [0.0077, 0.077, 0.76, 6.7], "900 K": [0.0055, 0.055, 0.55, 5.1]}, "conductivity_over_relaxation_time_by_axis_1e18_per_ohm_m_s": {"best conducting": {"300 K": [0.024, 0.24, 2.4, 20], "600 K": [0.016, 0.16, 1.5, 14], "900 K": [0.011, 0.11, 1.1, 9.9]}, "second": {"300 K": [0.0093, 0.093, 0.89, 6.4], "600 K": [0.0049, 0.049, 0.48, 4.1], "900 K": [0.0034, 0.034, 0.34, 3.1]}, "third": {"300 K": [0.0033, 0.033, 0.31, 2.5], "600 K": [0.0026, 0.026, 0.25, 2.4], "900 K": [0.0023, 0.023, 0.23, 2.3]}}, "fermi_level_below_the_valence_band_top_eV": {"300 K": [-0.14, -0.08, -0.02, 0.06], "600 K": [-0.35, -0.23, -0.11, 0.02], "900 K": [-0.59, -0.41, -0.23, -0.04]}, "conductivity_mass_in_electron_masses": {"300 K": [2.3, 2.3, 2.4, 2.9], "600 K": [3.7, 3.7, 3.7, 4.2], "900 K": [5.1, 5.1, 5.1, 5.6]}, "seebeck_mass_in_electron_masses": {"300 K": [4.5, 4.6, 4.7, 5.1], "600 K": [4.6, 4.6, 4.6, 4.4], "900 K": [4.2, 4.2, 4.2, 4.1]}, "highest_power_factor_over_relaxation_time_1e10_W_per_m_K2_s": {"300 K": 17, "600 K": 24, "900 K": 26}, "doping_at_that_power_factor_per_cm3": {"300 K": 7e+20, "600 K": 1e+21, "900 K": 1e+21}, "seebeck_coefficient_at_that_power_factor_microvolt_per_K": {"300 K": 157, "600 K": 190, "900 K": 228}, "gap_of_these_bands_eV": 5.63}, "ground_state": {"method": "r²SCAN", "program": "dft", "energy_above_hull_meV_per_atom": 156, "magnetic_order": "none"}, "notes_on_the_results": {"notes": ["The bands are r²SCAN's, corrected by a fit to HSE06's own levels at 42 k-points. Near the edges the fit misses a point that is left out of it by about 3 meV, on average.", "The bands have a gap of 5.63 eV, against a gap of 4.59 eV in r²SCAN with spin–orbit coupling. HSE06 places f bands only roughly, so these results would be unreliable if the narrow f bands of La lay near a band edge, which this calculation doesn't tell.", "Within 0.3 eV of their top, the valence bands have maxima at a point near k = (0.32, 0.99, −0.28) (2 valleys), at Γ (one valley, 0.10 eV lower), at a point near k = (0.15, 0.01, −0.08) (2 valleys, 0.18 eV lower), at a point near k = (0.56, 0, 0.42) (2 valleys, 0.18 eV lower) and further off at other points. Here k is in the reciprocal axes of the conventional cell. Valleys with a barrier of under 15 meV between them count as one.", "The highest power factor is sought among the dopings of 10¹⁷ to 10²¹ per cm³ that give the coefficient the carriers' own sign, and leave the Fermi level within 0.5 eV of the gap. At 600 and 900 K it is still rising at one of those limits.", "The remaining notes are on the crystal's structure and ground state.", "The crystal lies 156 meV per atom above another structure of this formula, a measured one (COD 2002248) in space group Fd-3m."]}, "run_times": {"this_property": ["r²SCAN+SOC single point with band energies, 7 runs (11 atoms, 48 k-points): from 10 s (bands at 26 k-points) to 23 s (bands at 110 k-points) on 16 vCPUs (AMD EPYC), summing to 1.7 min.", "Gaussian-process model of a hybrid's correction to the bands, 3 runs: 2 s each on 4 vCPUs (AMD EPYC), summing to 6 s.", "HSE06+SOC single point with band energies, 2 runs (11 atoms, 3×3×3 k-mesh, light settings): 43 s (bands at 18 k-points) and 66 s (bands at 14 k-points) on 16 vCPUs (AMD EPYC).", "BoltzTraP2, band interpolation and Boltzmann transport (11 atoms, 13 bands, 292 irreducible k-points): 9 s on 4 vCPUs (AMD EPYC).", "BoltzTraP2, band interpolation and search for valleys (11 atoms, 13 bands, 292 irreducible k-points): 4 s on 4 vCPUs (AMD EPYC).", "Together these used 58 vCPU-minutes."]}}